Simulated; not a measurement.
{"formula": "La2Rh3Sn", "space_group": "R-3m", "property": "optical response and colour of a metal", "method": {"name": "r²SCAN", "program": "dft", "known_error": "In our tests on 21 metals, its reflectance near 633 nm missed the measured one by 4 percentage points in the median, but by 19 to 28 in copper, TiN and AuAl₂, and in an earlier test by 38 in VN."}, "notes": ["The spectrum is that of independent particles, without local fields or spin–orbit coupling. The free electrons' damping isn't calculated, but taken as 0.1 eV. The transitions between bands are smeared by 0.1 eV, and their lifetimes, which would smooth peaks and dips, are left out.", "A reflectance is a flat surface's at normal incidence, and the colour is that of its mirror reflection in daylight. They and ε are means over polarisations. The film is free-standing and has that mean ε, and the sunlight is AM1.5G. The sphere is far smaller than the wavelength, and a value for a range is a mean over photon energy.", "r²SCAN misplaces the f levels of La, so the transitions from or to them are unreliable.", "The lowest plasmon is taken as the first energy at which ε₁ rises through zero with an ε₂ under 2, or under 5 if that zero is sharp. The strongest peak of energy loss can lie far higher. Over 8 eV ε₁ often grazes zero, so the plasmon can be many eV wide, and another zero could have counted. Its energy hasn't been tested against measurement."], "structure": {"cell": {"a": 5.86, "c": 12.397}, "sites": [["La", "6c", 0, 0, 0.3674], ["Rh", "9d", 0.5, 0, 0.5], ["Sn", "3a", 0, 0, 0]], "relaxed_in": "r²SCAN", "starting_structure": "a calculated one from the Alexandria database"}, "values": {"unscreened_plasma_energy_of_free_electrons_eV": 4.2, "least_unscreened_plasma_energy_over_polarisations_eV": 3.78, "polarisation_of_plasmon_and_onset": "along c", "lowest_plasmon_eV": 12.22, "interband_onset_eV": null, "reflectance_percent": {"450 nm": 50, "550 nm": 50, "633 nm": 55, "650 nm": 56}, "permittivity_at_633_nm": {"ε1": -1.4, "ε2": 21}, "interband_ε2": {"0.5 eV": 37, "0.75 eV": 38, "1 eV": 39, "1.25 eV": 32, "1.5 eV": 25, "2 eV": 20, "3 eV": 17, "5 eV": 9.1}, "plasmonic_quality_−ε1/ε2_at_633_nm": 0.07, "colour_CIELAB": {"L*": 77, "a*": 3, "b*": 2, "C*": 4}, "sunlight_absorbed_by_an_opaque_piece_percent": 43, "daylight_through_a_10_nm_film_percent": 25, "width_of_hyperbolic_range_eV": 0.0, "absorption_of_a_small_sphere_in_water_um2_per_um3": {"400 to 700 nm": 14, "700 to 1350 nm": 4.8}, "mean_interband_ε2_from_800_to_2500_nm": 35}, "ground_state": {"method": "r²SCAN", "program": "dft", "energy_above_hull_meV_per_atom": 18, "magnetic_order": "none"}, "notes_on_the_results": {"notes": ["The free electrons' plasma energy is 4.20 eV (3.8 across c and 4.9 along c). The plasmon is given for light polarised along c, where the crystal conducts best. That polarisation's ε₁ first rises through zero at 1.88 eV, but with an ε₂ of 17 that is too damped to count as a plasmon. The lowest zero that is sharp, or has little loss, is the plasmon at 12.22 eV.", "Up to 8 eV, the mean ε₂ of the transitions between bands has a local peak of 41 at 0.9 eV. For light polarised along c, the ε₂ of the transitions between bands is already over 1 at 0.3 eV, the lowest energy that is looked at, so no onset is given. A clear window, in which it stays under 1 just above the plasmon, is looked for only where the plasmon lies under 5 eV.", "At 633 nm, by axis, ε is −2.7 + 23i across c and 1.1 + 17i along c. Depending on the polarisation, it reflects 58% across c and 50% along c, a contrast of 8 points.", "The absorption of a small sphere of it in water has no strong, clear peak between 0.5 and 5 eV, but rises to 60 μm² per μm³ by 5 eV. The sphere's plasmon needs ε₁ near −3.5 and a small ε₂.", "From 0.62 eV to 1.79 eV, ε₁ is negative for one polarisation and positive for another, and that is the widest of several such stretches. But to count as hyperbolic it has to be larger in size than ε₂ in both, and no such range is 0.05 eV wide. Within that stretch it comes nearest at 1.20 eV, where ε is 7.2 + 32i across c and −12 + 36i along c."]}, "run_times": {"this_property": ["r²SCAN single point with independent-particle optics (6 atoms, 8×8×8 k-mesh, 120 bands, k·p interpolation between the k-points): 78 s on 4 vCPUs (AMD EPYC)."]}}